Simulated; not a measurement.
{"formula": "Rb2HfO3", "space_group": "Cmcm", "property": "refractive index and optical absorption", "method": {"name": "r²SCAN by independent particles, moved to HSE06's gap, without excitons, local fields, phonons or spin–orbit coupling", "program": "dft", "known_error": "In our tests on 54 crystals with direct gaps over 1.2 eV, it missed the refractive index measured below the gap by 3% on average, while Abbe numbers were about a quarter too high, and absorption near the edge was often only half the measured."}, "notes": ["The remaining notes are on the crystal's structure and ground state.", "The gap in r²SCAN is typically 20 to 30% too narrow, by our tests."], "values": {"refractive_index_at_long_wavelengths": 1.75, "electronic_permittivity": 3.05, "refractive_index_at_589_nm": 1.77, "refractive_index_at_589_nm_by_polarisation": {"along a": 1.75, "along b": 1.8, "along c": 1.77}, "birefringence_at_long_wavelengths": 0.044, "birefringence_at_589_nm": 0.046, "abbe_number": 45, "onset_of_direct_absorption_at_1_per_μm_eV": 5.65, "onset_above_band_gap_eV": 0.6, "onset_of_direct_absorption_at_10_per_μm_eV": 6.27, "direct_absorption_at_589_nm_per_μm": 0, "efficiency_of_an_ideal_solar_cell_0.5_μm_thick_by_direct_absorption_percent": 0.0}, "structure": {"cell": {"a": 10.738, "b": 7.4, "c": 5.834}, "sites": [["Rb", "8g", 0.1623, 0.1419, 0.25], ["Hf", "4c", 0, 0.5859, 0.25], ["O", "4c", 0, 0.8429, 0.25], ["O", "8e", 0.3759, 0, 0]], "relaxed_in": "r²SCAN", "starting_structure": "a calculated one, made by putting other elements into a structure from the Materials Project or the Crystallography Open Database and relaxing it with the learned potential PET-OMat"}, "ground_state": {"method": "r²SCAN", "program": "dft", "energy_above_hull_meV_per_atom": 0, "magnetic_order": "none"}, "notes_on_the_results": {"notes": ["Every transition is moved up by 0.83 eV, which makes the least direct gap 5.08 eV, as in HSE06. The band gap in HSE06 is 5.05 eV, and without phonons nothing is absorbed between the two.", "The transition across r²SCAN's least direct gap, at Γ, is weak: its Kane energy 2|p|²/m is 0.02 eV, as a mean over polarisations (0.00 along a, 0.00 along b and 0.05 along c). The first transition at that point whose mean Kane energy is 1 eV or more lies 1.08 eV higher.", "Direct absorption that is under 1 per μm, but can still matter in a thick piece, begins at the least direct gap of 5.08 eV.", "Some polarisation reaches 1 per μm at 5.50 eV, and at 6.39 eV all of them do, a spread of 0.89 eV. By axis, it is first reached at 5.62 eV along a, 6.39 eV along b and 5.50 eV along c.", "Up to 12 eV, the mean ε₂, smoothed by 0.1 eV, has peaks of 4.8 at 8.6 eV and 3.2 at 10.4 eV.", "The onsets share the error of HSE06's gap. In our tests on crystals other than halides to which it gave 4 to 6 eV, HSE06 missed 14 measured band gaps by 0.4 eV on average, nearly always too narrow, and 28 edges of absorption by as much, either way."]}, "run_times": {"this_property": ["HSE06 single point with band energies (12 atoms, 36 k-points, bands at 4 k-points): 13 s on 16 vCPUs (AMD EPYC).", "r²SCAN single point with independent-particle optics (12 atoms, 72 k-points, 36-point k-mesh for the optics, 118 bands, k·p interpolation between the k-points): 70 s on 4 vCPUs (Intel Xeon).", "r²SCAN single point with independent-particle optics (12 atoms, 72 k-points, 1 k-point for the optics, 35 empty bands): 19 s on 4 vCPUs (Intel Xeon).", "Together these used 9.4 vCPU-minutes."]}}